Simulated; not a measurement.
{"formula": "LaMg2CrN4", "space_group": "Pmn2_1", "property": "effective masses", "method": {"name": "r²SCAN without spin–orbit coupling or phonons, as the bare bands' conductivity masses, averaged over each edge's carriers at 300 K", "program": "The DFT code and BoltzTraP2 26.3.1", "known_error": "We have no test on magnets or on bands as narrow as its holes', whose masses depend strongly on the functional, and whose real carriers often hop as small polarons."}, "notes": ["A carrier's mass is the harmonic mean over directions.", "The distance to the next band is the least at one k-point, among the states within 0.1 eV of the edge.", "A density-of-states mass is that of one band with both spins which would hold as many carriers.", "The moments are held in their order, which a real crystal may have lost at 300 K. Another order, even of nearly the same energy, can halve or double a heavy mass.", "Coordinates of k are in the reciprocal axes of the conventional cell.", "The remaining notes are on the crystal's structure and ground state.", "r²SCAN can choose the wrong magnetic order, or give one to a crystal that really has none."], "caution": "Some of these results are doubtful; see the notes after them.", "structure": {"cell": {"a": 7.091, "b": 5.782, "c": 5.413}, "sites": [["La", "2a", 0, 0.1503, 0], ["Mg", "4b", 0.2448, 0.3374, 0.4846], ["Cr", "2a", 0, 0.805, 0.4766], ["N", "2a", 0, 0.1183, 0.5187], ["N", "2a", 0, 0.766, 0.1504], ["N", "4b", 0.2047, 0.6733, 0.6063]], "relaxed_in": "r²SCAN", "starting_structure": "a calculated one from the Alexandria database"}, "values": {"electron_mass_mₑ": 2.3, "electron_masses_by_direction_mₑ": {"along b": 1.2, "along c": 2.1, "along a": 39}, "electron_density_of_states_mass_mₑ": 4.0, "effective_density_of_conduction_states_at_300_K_per_cm3": 2e+20, "conduction_bottom_at": "zone-boundary point k = (0.5, 0.5, 0.5)", "distance_to_the_next_conduction_band_of_its_spin_eV": 0.0, "distance_to_the_conduction_bottom_of_the_other_spin_eV": 0.79, "hole_mass_mₑ": 4.2, "hole_masses_by_direction_mₑ": {"along a": 3.0, "along c": 4.3, "along b": 6.3}, "hole_density_of_states_mass_mₑ": 6.6, "effective_density_of_valence_states_at_300_K_per_cm3": 4.3e+20, "valence_top_at": "near k = (0.42, 0.06, 0)", "distance_to_the_next_valence_band_of_its_spin_eV": 0.0, "distance_to_the_valence_top_of_the_other_spin_eV": 1.58}, "ground_state": {"method": "r²SCAN", "program": "dft", "energy_above_hull_meV_per_atom": 80, "magnetic_order": "ferromagnetic"}, "notes_on_the_results": {"notes": ["Two bands of one spin meet at the conduction bottom, to within 5 meV.", "HSE06 puts the valence top at zone-boundary point k = (0, 0, 0.5), so the holes' masses may differ from these.", "The gap of these bands, 0.15 eV, is well under HSE06's, 1.68, but HSE06 can overstate the gaps of such compounds, so either may be the nearer.", "The real crystal may be a metal, without these band edges.", "The remaining notes are on the crystal's structure and ground state.", "Calculated moments can open a gap as narrow as this crystal's in one that is really a metal, as r²SCAN's do in TaSe₂, though a real gap may also be wider."]}, "run_times": {"this_property": ["r²SCAN single point with band energies, 7 runs (16 atoms, 192 k-points, spin-polarised): from 13 s (bands at 54 k-points) to 59 s (bands at 320 k-points) on 16 vCPUs, summing to 4.1 min.", "BoltzTraP2, band interpolation and Boltzmann transport (16 atoms, 4 bands, 563 irreducible k-points): 22 s on 4 vCPUs (AMD EPYC).", "Together these used 67 vCPU-minutes."]}}